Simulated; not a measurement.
{"material": "amorphous As₄₀Te₃₄Se₂₆", "nominal_atomic_percent": {"As": 40.0, "Se": 26.0, "Te": 34.0}, "how_its_cells_were_made": "A learned potential (a NEP) cooled 6 melts of about 100 atoms (starting temperature 1200 K) at 0.7 K/ps, under 0.3 GPa, and another, PET-MAD, annealed them. VASP, in r²SCAN+rVV10 without spin, then relaxed each glass's atoms and volume at 0 K. The melts were cooled under a load, which was chosen to bring six trial glasses near their measured densities. So fast a quench leaves more disorder than a real glass has, and the composition may really crystallise or unmix.", "cells": 5, "density": {"method": "The volume that VASP's r²SCAN+rVV10 gave after the learned potential's quench.", "known_error": "It was about 4% under the measured density in 32 chalcogenide glasses and films.", "g_per_cm3": 4.99}, "thermal_conductivity": {"method": "Calculated by the harmonic theory of Allen and Feldman, in r²SCAN+rVV10 without spin, by our plane-wave PAW DFT code. That relaxed each cell's atoms again at its volume, to 0.003 eV/Å, and found its force constants by perturbation theory, at 300 eV and Γ. They were interpolated to 4×4×4 wavevectors, with the long-ranged forces of the Born charges. Those forces are left out in cells 1 and 3, where the filled and empty levels at that k-point, which may be a defect's, lie within 0.5 eV, and the levels there are smeared by 0.05 eV. A mode's diffusivity sums its couplings to the others by the heat flux, and we gave that sum's delta function a Gaussian's standard deviation of 0.33 to 0.34 meV, which is four spacings of the lower half of the modes. The modes have Bose–Einstein statistics, and the structure is frozen at every temperature. Anharmonicity, the long free paths of sound waves, any electrons' heat and a film's interfaces are left out.", "known_error": "It usually reads low, and it failed its check on changes. For about 35 chalcogenide glasses and films at room temperature, it gave a median of about 0.75 of the measured value, and 0.6 to 1.15 for eight in ten. Most bulk selenides read about 0.7, as did Ge₂Sb₂Te₅, the best-measured film, while one laboratory's films and two Te-rich glasses mostly read high. It followed the changes among bulk Ge–Ga–Se glasses, but among like tellurides it did worse than assuming none. Other temperatures are unchecked, and many such glasses soften or crystallise below 600 K.", "numerical_tests": "In tests on about ten chalcogenide cells, another k-point moved the value at 300 K by up to 4%, and the recommended 500 eV by about 1% at most. Leaving out the Born charges' forces lowered it by 2 to 6%. VASP's force constants, with our own sum, gave 7% more in one cell. Twice the atoms moved GeSe₂'s by −1 ± 3%.", "cautions": ["Some of these results are doubtful; see the notes after them."], "at_300_k_w_per_m_k": 0.132, "its_standard_error_over_the_cells": 0.005, "by_cell_at_300_k_w_per_m_k": {"1": 0.14, "2": 0.127, "3": 0.118, "4": 0.131, "5": 0.145}, "thermal_diffusivity_at_300_k_mm2_per_s": 0.104, "by_temperature_w_per_m_k": {"100 K": 0.124, "150 K": 0.129, "200 K": 0.131, "250 K": 0.132, "300 K": 0.132, "400 K": 0.133, "500 K": 0.133, "600 K": 0.133}, "notes_on_the_results": {"cautions": ["In cells 1 and 5, some interpolated modes away from Γ are imaginary, and are left out."]}}, "minimum_thermal_conductivity": {"method": "Cahill and Pohl's formula, for comparison, with the speeds of sound from Voigt's averages of VASP's r²SCAN+rVV10 elastic constants. For those a learned potential proposed how the ions follow a strain.", "known_error": "It reads high. For about 35 chalcogenides, the value at 300 K was a median 1.3 times the measured one, and 1.1 to 2.1 for eight in ten. Such cells' Young's moduli average about 14% under the measured ones, so the speeds are probably a little low.", "longitudinal_and_transverse_speeds_km_per_s": [2.14, 1.11], "at_300_k_w_per_m_k": 0.24, "at_high_temperature_w_per_m_k": 0.25}, "thermodynamics": {"method": "Our harmonic sums over the same r²SCAN+rVV10 modes of our DFT code, at constant volume.", "known_error": "They weren't checked against measurements. They leave out anharmonicity, expansion, the glass transition and the configurational entropy.", "heat_capacity_j_per_g_k": {"100 K": 0.199, "150 K": 0.23, "200 K": 0.244, "250 K": 0.251, "300 K": 0.255, "400 K": 0.26, "500 K": 0.262, "600 K": 0.263}, "vibrational_entropy_at_300_k_j_per_k_and_mole_of_atoms": 44.9, "zero_point_energy_mev_per_atom": 22.9}, "vibrations": {"method": "Our sums over the same harmonic r²SCAN+rVV10 modes and Allen–Feldman diffusivities of our DFT code, with the cells pooled. A participation ratio is 1 where all atoms share a mode's energy equally.", "known_error": "They weren't checked against measurements. In four cells of various glasses, VASP's wavenumbers agreed within about 5 cm⁻¹ (root mean square). So small a cell describes the lowest band poorly, and overstates a localised mode's participation ratio.", "columns": ["per cent of the modes", "their mean diffusivity in mm²/s", "per cent of the conductivity at 300 K", "their mean participation ratio at Γ", "per cent of the infrared intensity at Γ, by the Born charges of cells 2, 4 and 5"], "by_wavenumber_per_cm": {"0 to 20": [3.6, 0.424, 15.1, 0.36, 0.6], "20 to 40": [10.9, 0.259, 28.3, 0.45, 2.9], "40 to 60": [13.0, 0.18, 23.4, 0.44, 5.5], "60 to 80": [12.3, 0.126, 15.4, 0.42, 7.2], "80 to 100": [9.7, 0.082, 7.9, 0.36, 7.1], "100 to 120": [7.3, 0.047, 3.3, 0.26, 5.8], "120 to 140": [4.1, 0.022, 0.9, 0.13, 4.2], "140 to 160": [3.1, 0.016, 0.5, 0.07, 7.6], "160 to 180": [3.7, 0.014, 0.5, 0.07, 10.0], "180 to 200": [8.3, 0.018, 1.4, 0.1, 14.1], "200 to 220": [7.9, 0.021, 1.6, 0.12, 15.3], "220 to 240": [7.8, 0.015, 1.1, 0.12, 10.5], "240 to 260": [5.8, 0.011, 0.6, 0.1, 6.2], "260 to 280": [2.3, 0.007, 0.1, 0.06, 2.9], "280 to 300": [0.1, 0.001, 0.0, 0.04, 0.1]}}, "dielectric_response": {"method": "Perturbation theory in r²SCAN+rVV10 by our DFT code, on one shifted k-point, with the ions' part from the harmonic modes at Γ. One soft mode can dominate that part in a cell, so these are medians over cells 2, 4 and 5.", "known_error": "These weren't checked against measurements, and defect levels in a quenched cell's gap can inflate them. In 99 chalcogenide cells the electronic constant was a median 6% above that of a method in VASP, and the static one 9%. In cells 2, 4 and 5, the program warned that the k-points may be too few for this response.", "electronic_dielectric_constant": 12.6, "static_dielectric_constant": 19.6, "mean_born_charges_e": {"As": 1.26, "Se": -1.3, "Te": -0.49}}, "notes_on_the_results": {"remarks": ["One melt gave no relaxation. The relaxation stalled."]}, "run_times": ["r²SCAN+rVV10 relaxation, perturbation theory and Allen–Feldman sums in our DFT code, 2 runs (100 atoms): 898 to 1,157 s each on 16 vCPUs (AMD EPYC).", "r²SCAN+rVV10 relaxation, perturbation theory with a field and Allen–Feldman sums in our DFT code, 3 runs (100 atoms): 1,209 to 1,397 s each on 16 vCPUs (AMD EPYC)."]}